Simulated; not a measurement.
{"step": "Ti(C2H5)CpCl2* + H* → TiCpCl2* + C2H6*", "abbreviations": {"Cp": "cyclopentadienyl, C5H5"}, "face": "Al₃Ti(110)", "about": "Part of a network of reactions for the thermal atomic layer deposition of Al3Ti on itself. The slab was cut from the crystal at rev-vdW-DF2's lattice (a = 3.833, c = 8.610 Å), and is 8.1 Å thick, with its lowest 57% of atoms held and Al outermost. In rev-vdW-DF2 it had the lowest surface energy of 23 endings of 9 low-index faces that aren't polar, each in its smallest cell, at chemical potentials midway between those of the film's equilibria with its two neighbouring solids. In rev-vdW-DF2's tests of this slab with Cl, CO and an adatom, a finer k-mesh than the energies' moved an energy of adsorption by up to 0.03 eV (1.9%), a wider cell (where the site was the same) by 0.007 eV (0.5%), and more held layers by 0.07 eV (4.5%), where the percentages are of those energies' mean size.", "method": "Plane-wave PAW DFT in our DFT code. rev-vdW-DF2 made the structures and vibrations, from starts that learned potentials proposed, and r²SCAN+rVV10, optB88-vdW and RPBE are single points on those structures. optB88-vdW is close kin to rev-vdW-DF2, so their agreement shows little, and RPBE has no dispersion, so it binds large fragments too weakly. A star marks what is adsorbed. Each fragment is alone in its cell on a clean face, where a film that grows is crowded and rough. Energies are electronic, with no zero-point energy unless they say so. The slab is Al88Ti24, with its lowest 64 atoms held, in a cell of 1.87 nm² by 27.5 Å, with a dipole correction. Its k-mesh is 2×2 shifted for structures and 2×2 shifted for energies, which are extrapolated from a Gaussian smearing of 0.2 eV. Each energy had a search for lower electronic states. rev-vdW-DF2's also tested for a magnet, and the other methods have spin only where it found one. Wavenumbers are with the slab held still, so by the reduced mass the stretch of a bond to one of its atoms is too low, by up to about half where that atom is much the lighter. Reactants and products are each at their lowest found, and apart, from runs that aren't among those timed here. Atoms count as bonded within 1.22 times the sum of their covalent radii plus 0.1 Å, and hollows of different stacking aren't told apart.", "search": "The learned potential PET-MAD began 18 scans and 40 guesses with the bonds half made, and refined the lowest, which it also tried at 24 other places. Another learned potential climbed from 32 copies of the lowest tops. A second search began from a low pose of Ti(C2H5)CpCl2* that DFT had relaxed. DFT tried 4 of the lowest paths, and a lower one may exist. Moves between sites and conformers are taken to be faster than the step. One calculator jumped between all these structures, which is the likely cause of any warning on its trajectory's energy.", "known_errors": ["Against 15 barriers of small molecules on Ru, Rh, Ir and NiAl, derived from measurements (three are those of functionals that match molecular beams, one of them RPBE), the mean absolute error was 0.41 eV (46% of the mean size) in rev-vdW-DF2, 0.50 (55%) in r²SCAN+rVV10, 0.35 (39%) in optB88-vdW and 0.16 (18%) in RPBE. On average rev-vdW-DF2 put the 7 from the gas 0.56 eV (77%) too low, the 5 splittings on the surface 0.29 eV (31%) too low and the 3 recombinations 0.28 eV (22%) too high. In rev-vdW-DF2, 29 differences between them of over 0.2 eV (0.87 on average) were 58% off, and 86% had the right sign. So rev-vdW-DF2 missed our pass mark (0.2 eV and 25%, with differences under 50% off and 85% right in sign). RPBE met it. Trends between faces are barely tested. No measured case had a halogen, a precursor or a large ligand, or was on Mo or a silicide.", "In all 26 whole reactions that were checked against tabulated enthalpies (of metal halides, carbonyls and RuO₄), all four methods put the way from the gaseous precursor to the film too far uphill, by a mean 1.6 to 1.9 eV a molecule (47% to 57% of the mean size). Their spread doesn't show this error, and how it's shared among the steps is unknown.", "A random 162 steps were searched again on PET-MAD alone, about three times as hard and from another seed. In rev-vdW-DF2 its top was over 0.1 eV lower (about 14% of a typical barrier) in 24, and that much higher in 11. Only 10 of the lower ones were converged saddles that lead to the products, and those were at most 0.5 eV lower.", "As a test of the program alone, VASP made r²SCAN+rVV10 single points on the same structures for 1099 steps of smaller fragments without spin. Its barriers differed from our DFT code's by a mean 0.004 eV (0.6% of their mean size), and by at most 0.03."], "outcome": "The top is a saddle that was converged on DFT's forces, with a negative curvature along its mode. DFT relaxations from its two sides gave the structures before and after it. Those could stop at 0.05 eV/Å, so either may be a shelf and no true minimum.", "top_above_the_reactants_eV": {"rev-vdW-DF2": 0.9, "r²SCAN+rVV10": 0.95, "optB88-vdW": 0.87, "RPBE": 0.59, "range": "0.36 eV, 44% of their mean size (0.08 eV without RPBE)"}, "reaction_energy_eV": {"rev-vdW-DF2": -1.17, "r²SCAN+rVV10": -1.39, "optB88-vdW": -1.18, "RPBE": -1.86, "range": "0.69 eV, 49% of their mean size (0.22 eV without RPBE)", "signs": "agree"}, "rates": {"about": "By transition-state theory, at kT/h over the highest in free energy of the top and the two sides, with no tunnelling, diffusion or count of equivalent paths. Where two fragments meet, a constant is per site, and is to be multiplied by both coverages. The adsorbate's atoms vibrate harmonically on a rigid slab, with imaginary modes and those under 50 cm⁻¹ raised to that, which understates the entropy of what is loosely bound.", "°C": [200, 300, 400], "forward": {"rev-vdW-DF2_zero_point_change_to_the_top_eV": 0.07, "rev-vdW-DF2_prefactor_over_the_top_at_300_°C_per_s": "9.9e+12", "log10_rate_constant_per_s": {"rev-vdW-DF2": [2.7, 4.5, 5.8], "r²SCAN+rVV10": [2.1, 4.0, 5.4], "optB88-vdW": [3.0, 4.7, 6.0], "RPBE": [5.9, 7.2, 8.0], "range": [3.8, 3.2, 2.6], "range_without_RPBE": [0.9, 0.7, 0.6]}}, "backward": {"rev-vdW-DF2_zero_point_change_to_the_top_eV": -0.11, "rev-vdW-DF2_prefactor_over_the_top_at_300_°C_per_s": "2.3e+10", "log10_rate_constant_per_s": {"rev-vdW-DF2": [-10.4, -6.8, -4.3], "r²SCAN+rVV10": [-13.3, -9.2, -6.3], "optB88-vdW": [-10.2, -6.7, -4.2], "RPBE": [-14.5, -10.2, -7.2], "range": [4.3, 3.5, 3.0], "range_without_RPBE": [3.1, 2.5, 2.1]}}}, "in_rev-vdW-DF2": {"apart": {"Ti(C2H5)CpCl2*": "Ti to 4 Al and 1 Ti; C to 1 Al (×3); Cl to 1 Al (×2)", "H*": "H to 2 Al and 1 Ti", "TiCpCl2*": "Ti to 4 Al and 1 Ti; Cl to 1 Al (×2)", "C2H6*": "no bond to the slab"}, "along_the_path": {"before": {"eV_against_the_top_on_the_structures_mesh": -0.35, "parting_Ti1–C2_Å": 2.19, "forming_C2–H21_Å": 2.37, "bonded": "Ti to 1 Al; Cl to 1 Al (×2); H to 1 Al"}, "top": {"eV_against_the_top_on_the_structures_mesh": 0.0, "parting_Ti1–C2_Å": 2.37, "forming_C2–H21_Å": 1.58, "bonded": "Ti to 2 Al; Cl to 1 Al (×2); H to 1 Al"}, "after": {"eV_against_the_top_on_the_structures_mesh": -2.08, "parting_Ti1–C2_Å": 5.52, "forming_C2–H21_Å": 1.1, "bonded": "Ti to 4 Al and 1 Ti; Cl to 1 Al (×2)"}}, "at_the_top": {"bonds_to_the_slab_Å": {"Ti1–Al(s)": [2.93, 3.09], "Cl19–Al(s)": [2.33], "Cl20–Al(s)": [2.36], "H21–Al(s)": [1.95]}, "own_bonds_Å": {"Ti1–C2": 2.37, "C2–C5": 1.52, "Ti1–C9": 2.42, "Ti1–C11": 2.4, "C9–C11": 1.42, "Ti1–C13": 2.4, "C11–C13": 1.41, "Ti1–C15": 2.43, "C13–C15": 1.42, "Ti1–C17": 2.45, "C9–C17": 1.42, "C15–C17": 1.41, "Ti1–Cl19": 2.59, "Ti1–Cl20": 2.54, "Ti1–H21": 1.8}, "bader_charge_e": -1.19, "bader_charges_e": {"Ti1": 1.5, "C2": -0.22, "C5": 0.02, "C9": -0.15, "C11": -0.12, "C13": -0.13, "C15": -0.12, "C17": -0.16, "Cl19": -0.8, "Cl20": -0.79}, "work_function_eV": {"clean": 4.31, "with_it": 4.12}, "largest_move_of_a_slab_atom_Å": 0.26, "wavenumbers_cm-1": "890i 47 51 58 78 81 91 126 142 149 165 172 197 203 219 232 249 264 299 318 342 402 586 589 601 779 801 811 828 831 859 886 905 930 967 994 1008 1016 1055 1059 1117 1135 1225 1250 1346 1364 1370 1393 1424 1435 1437 1440 1576 2906 2955 2963 2974 3024 3095 3110 3136 3151 3161", "structure_Å": "Ti1 0.00 0.00 2.35; C2 -0.81 1.81 3.63; H3 -1.30 1.12 4.33; H4 0.13 2.16 4.08; C5 -1.75 2.98 3.36; H6 -2.66 2.65 2.83; H7 -1.26 3.76 2.75; H8 -2.07 3.46 4.30; C9 -0.18 -2.27 3.17; H10 -0.89 -2.98 2.74; C11 -0.44 -1.39 4.26; H12 -1.39 -1.28 4.76; C13 0.74 -0.67 4.53; H14 0.87 0.09 5.29; C15 1.74 -1.12 3.63; H16 2.77 -0.76 3.58; C17 1.18 -2.10 2.78; H18 1.70 -2.64 1.99; Cl19 -2.57 -0.35 2.27; Cl20 2.08 1.44 2.21; H21 -0.59 1.68 2.07; Al(s) 2.09 0.36 0.10; Al(s) -0.23 1.96 0.18; Al(s) -2.70 -1.23 0.12"}}, "notes": ["Whatever has over nine atoms other than H is in a wider cell than the rest. Each energy is taken against its own cell's clean slab."], "doubts": ["Some of these results are doubtful; see the notes after them."], "notes_on_the_results": {"doubts": ["Ti(C2H5)CpCl2* is 0.31 eV higher in rev-vdW-DF2 in the lowest pose found with no bond past the usual limit.", "TiCpCl2* has a moment in r²SCAN+rVV10 that differs from rev-vdW-DF2's by over 2 μB, so that energy may include the slab's own magnetism."]}, "run_times": ["a search for a fragment's poses with the learned potential PET-MAD (132 atoms): 1,024 s on 16 vCPUs (AMD EPYC).", "a search for a step's saddles with the learned potential PET-MAD, 2 runs (133 atoms): 2,837 to 3,149 s each on 16 vCPUs (AMD EPYC).", "rev-vdW-DF2 search for a saddle and its ends in our DFT code, with the learned potential PET-MAD choosing the steps, 3 runs (133 atoms): 1,284 to 8,021 s each on 16 vCPUs (Intel Xeon).", "rev-vdW-DF2 relaxation of a slab in our DFT code (112 atoms): 39 s on 16 vCPUs (AMD EPYC).", "rev-vdW-DF2 single point on a slab in our DFT code, with a search for lower electronic states, 3 runs (112 to 133 atoms): 21 to 329 s each on 16 vCPUs (AMD EPYC, Intel Xeon).", "r²SCAN+rVV10 single point on a slab in our DFT code, with a search for lower electronic states, 2 runs (112 to 133 atoms): 121 to 138 s each on 16 vCPUs (AMD EPYC).", "optB88-vdW single point on a slab in our DFT code, with a search for lower electronic states, 2 runs (112 to 133 atoms): 41 to 156 s each on 16 vCPUs (AMD EPYC, Intel Xeon).", "RPBE single point on a slab in our DFT code, with a search for lower electronic states, 2 runs (112 to 133 atoms): 27 to 58 s each on 16 vCPUs (AMD EPYC, Intel Xeon).", "searches for saddles and their ends with a learned potential, and not DFT (133 atoms): 24 s on one shared H100.", "rev-vdW-DF2 force constants of an adsorbate by finite differences in our DFT code, 4 runs (133 atoms): 1,066 to 3,138 s each on 16 vCPUs (AMD EPYC, Intel Xeon)."]}